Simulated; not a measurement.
{"formula": "Zn2InGaO5", "space_group": "Cm", "property": "band gap", "method": {"name": "HSE06, without phonons or spin–orbit coupling, but for the values that name the coupling", "program": "dft", "known_error": "In our tests on 31 oxides and halides of Zn, Cd, Ga, In, Ge, Sn or Sb, HSE06's gap was nearly always narrower than the measured one, by 0.55 eV on average."}, "notes": ["HSE06's band edges were sought on its k-mesh, at points where the ground state's bands lie at or near their edges, and where its own levels pointed to a narrower gap. So a place that symmetry doesn't fix is usually taken from those bands, and is only rough.", "Coordinates of k are in the reciprocal axes of the conventional cell."], "caution": "The crystal's structure or ground state is in some doubt; see the notes after the results.", "values": {"band_gap_eV": 2.36, "gap_type": "indirect", "valence_top_at": "near k = (0, 0.2, 0)", "conduction_bottom_at": "Γ", "least_direct_gap_eV": 2.4, "least_direct_gap_at": "Γ", "band_gap_with_spin_orbit_eV": 2.36}, "measured": ["Measured on Zn2InGaO5 (P63/mmc): band gap 3.16 eV (powder, diffuse reflectance).", "Measured on Zn2InGaO5 (P63/mmc): band gap 3.23 eV (powder, optical gap)."], "structure": {"cell": {"a": 17.254, "b": 3.294, "c": 23.09, "beta": 104.48}, "sites": [["Zn", "2a", 0, 0, 0], ["Zn", "2a", 0.0101, 0, 0.3823], ["Zn", "2a", 0.0729, 0, 0.8836], ["Zn", "2a", 0.0871, 0, 0.6122], ["Zn", "2a", 0.151, 0, 0.1157], ["Zn", "2a", 0.3331, 0, 0.0012], ["Zn", "2a", 0.3508, 0, 0.3904], ["Zn", "2a", 0.4236, 0, 0.6093], ["Zn", "2a", 0.4978, 0, 0.4991], ["Zn", "2a", 0.7397, 0, 0.8906], ["Zn", "2a", 0.8137, 0, 0.1154], ["Zn", "2a", 0.8308, 0, 0.4989], ["In", "2a", 0.0774, 0, 0.243], ["In", "2a", 0.2459, 0, 0.7528], ["In", "2a", 0.4133, 0, 0.2495], ["In", "2a", 0.581, 0, 0.7479], ["In", "2a", 0.7502, 0, 0.2532], ["In", "2a", 0.9158, 0, 0.7458], ["Ga", "2a", 0.1634, 0, 0.4987], ["Ga", "2a", 0.4022, 0, 0.8805], ["Ga", "2a", 0.4778, 0, 0.1082], ["Ga", "2a", 0.6657, 0, 0.9994], ["Ga", "2a", 0.6806, 0, 0.3809], ["Ga", "2a", 0.7607, 0, 0.617], ["O", "2a", 0.0308, 0, 0.1027], ["O", "2a", 0.0404, 0, 0.7958], ["O", "2a", 0.0614, 0, 0.5027], ["O", "2a", 0.1118, 0, 0.9985], ["O", "2a", 0.1232, 0, 0.7021], ["O", "2a", 0.1395, 0, 0.4047], ["O", "2a", 0.1781, 0, 0.2043], ["O", "2a", 0.2048, 0, 0.596], ["O", "2a", 0.3087, 0, 0.9034], ["O", "2a", 0.3203, 0, 0.2995], ["O", "2a", 0.3666, 0, 0.0969], ["O", "2a", 0.3754, 0, 0.7968], ["O", "2a", 0.3847, 0, 0.4969], ["O", "2a", 0.4499, 0, 0.0126], ["O", "2a", 0.4531, 0, 0.7006], ["O", "2a", 0.4679, 0, 0.404], ["O", "2a", 0.5065, 0, 0.196], ["O", "2a", 0.5288, 0, 0.595], ["O", "2a", 0.6321, 0, 0.9082], ["O", "2a", 0.6479, 0, 0.2978], ["O", "2a", 0.6952, 0, 0.0893], ["O", "2a", 0.7089, 0, 0.7996], ["O", "2a", 0.7139, 0, 0.5009], ["O", "2a", 0.7707, 0, 0.9937], ["O", "2a", 0.7859, 0, 0.7012], ["O", "2a", 0.7894, 0, 0.4016], ["O", "2a", 0.8417, 0, 0.2033], ["O", "2a", 0.8563, 0, 0.5968], ["O", "2a", 0.9586, 0, 0.9008], ["O", "2a", 0.9883, 0, 0.2938]], "relaxed_in": "r²SCAN", "starting_structure": "a calculated one from the Open Quantum Materials Database"}, "ground_state": {"method": "r²SCAN", "program": "dft", "energy_above_hull_meV_per_atom": 29, "band_gap_eV": 1.16, "magnetic_order": "none"}, "notes_on_the_results": {"notes": ["Spin–orbit coupling doesn't change the gap in r²SCAN on this structure, and so is taken not to change HSE06's.", "The remaining notes are on the crystal's structure and ground state.", "Another structure of this formula, one from the Materials Project in space group P6_3/mmc, lies 14 meV per atom below the crystal."]}, "run_times": {"this_property": ["HSE06 single point with band energies (54 atoms, 27 k-points, bands at 6 k-points): 1.9 min on 32 vCPUs (AMD EPYC).", "r²SCAN+SOC single point with band energies (54 atoms, 20 k-points, with a search for the band edges over many further k-points): 6.2 min on 16 vCPUs (AMD EPYC).", "Together these used 2.7 vCPU-hours.", "Of these, the runs added for a study of the band edges with spin–orbit coupling (methods run: r²SCAN+SOC) used 99 vCPU-minutes.", "A calculation may also rest on runs that weren't added for it."]}}